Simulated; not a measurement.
{"formula": "Nd(HCO2)3", "space_group": "R3m", "property": "phonon spectrum", "method": {"name": "harmonic phonons by finite displacements in r²SCAN", "program": "Our DFT code for the forces and phonopy 4.13 for the interpolation, with our own scripts for the force constants and sums", "known_error": "In our tests of r²SCAN on insulators without moments, the highest optical frequency at Γ, without any longitudinal shift, was typically 1.3% from the measured one (91 crystals) and the entropy at 298 K 1.2% (62), with nine in ten within about 6 and 4%, but one soft polar mode was 30% too low."}, "notes": ["The force constants are from frozen waves at 6 distinct wavevectors, on a superlattice that is at least 13 Å across.", "The LO–TO splitting is from Born charges and ε∞ found by perturbation theory in our DFT code with r²SCAN.", "The sums over the modes are given whether or not the crystal survives to each temperature, and leave out anharmonicity and thermal expansion.", "The sums also lack the part of the 4f electrons that are held in the core.", "An instability between the calculated wavevectors could be missed, as could a weak one to a uniform strain.", "The Debye temperature is that of a Debye spectrum with the same mean frequency, and can lie far from the usual one, which rests on the sound waves.", "The dispersion's lines are in the reciprocal axes of the conventional cell, and run from Γ up to the wave that doubles the primitive cell. A point with * is interpolated, which is least sure for the lowest branches, and can make a real mode imaginary. At ζ = 0 the longitudinal modes have their shift for that direction.", "Wavevectors q are in the reciprocal axes of the conventional cell. After ≡ comes the shortest equivalent one.", "Our tests of these vibrations against measurement had no crystal with a partly filled 4f shell in the core.", "The remaining notes are on the crystal's structure and ground state.", "Nd is calculated as trivalent, with its 4f electrons held in the core, so their moment and levels are left out. Its PAW file is pslibrary's, regenerated with an added f projector that was set by agreement with VASP.", "The gap in r²SCAN is usually too narrow, but the 4f levels that are left out, above all Pr's and Tb's, can really lie inside a wide gap, and make the real one narrower still."], "structure": {"cell": {"a": 10.588, "c": 4.082}, "sites": [["Nd", "3a", 0, 0, 0], ["H", "9b", 0.1613, 0.8387, 0.4634], ["C", "9b", 0.1802, 0.8198, 0.2082], ["O", "9b", 0.1339, 0.8661, 0.983], ["O", "9b", 0.2485, 0.7515, 0.1628]], "relaxed_in": "r²SCAN", "starting_structure": "a measured one from the Crystallography Open Database"}, "values": {"has_imaginary_modes": false, "highest_frequency_cm-1": 3042, "optical_frequencies_at_gamma_cm-1": [127, 130, 130, 163, 163, 169, 190, 190, 211, 232, 232, 257, 257, 260, 277, 288, 290, 290, 783, 783, 784, 1093, 1104, 1104, 1380, 1380, 1385, 1429, 1450, 1450, 1598, 1598, 1599, 3040, 3041, 3041], "frequencies_at_zone_boundary_cm-1": {"q = (0, 1/2, 1) ≡ (1/2, 1/2, 0)": [63, 74, 88, 105, 141, 149, 161, 172, 178, 180, 207, 216, 226, 242, 248, 266, 277, 286, 289, 295, 299, 782, 783, 787, 1097, 1100, 1104, 1378, 1380, 1388, 1434, 1445, 1461, 1588, 1599, 1695, 3040, 3041, 3041], "q = (1/2, 0, 1/2)": [82, 106, 125, 125, 138, 154, 170, 179, 193, 200, 207, 226, 228, 232, 234, 259, 260, 266, 286, 289, 323, 788, 790, 793, 1094, 1097, 1099, 1375, 1381, 1383, 1445, 1446, 1447, 1582, 1603, 1626, 3041, 3042, 3042], "q = (0, 0, 3/2) ≡ (0, 1, 1/2)": [93, 93, 98, 111, 139, 139, 153, 195, 195, 206, 219, 219, 231, 231, 238, 244, 262, 262, 290, 290, 323, 788, 788, 796, 1095, 1095, 1101, 1371, 1371, 1391, 1444, 1444, 1454, 1598, 1606, 1606, 3041, 3042, 3042]}, "dispersion_cm-1": {"(ζ, 0, 0)": {"ζ = 0": [0, 0, 0, 127, 130, 134, 163, 165, 169, 190, 191, 211, 232, 257, 257, 260, 277, 288, 290, 290, 328, 783, 784, 784, 1093, 1104, 1104, 1380, 1383, 1385, 1429, 1450, 1460, 1598, 1599, 1687, 3040, 3041, 3041], "ζ = 3/4*": [70, 72, 84, 104, 147, 148, 161, 163, 172, 181, 211, 220, 222, 241, 252, 273, 273, 283, 289, 292, 302, 781, 782, 789, 1097, 1100, 1103, 1378, 1380, 1388, 1435, 1444, 1461, 1592, 1595, 1695, 3040, 3041, 3042], "ζ = 3/2": [63, 74, 88, 105, 141, 149, 161, 172, 178, 180, 207, 216, 226, 242, 248, 266, 277, 286, 289, 295, 299, 782, 783, 787, 1097, 1100, 1104, 1378, 1380, 1388, 1434, 1445, 1461, 1588, 1599, 1695, 3040, 3041, 3041]}, "(ζ, ζ, 0)": {"ζ = 0": [0, 0, 0, 127, 130, 134, 163, 165, 169, 190, 191, 211, 232, 257, 257, 260, 277, 288, 290, 290, 328, 783, 784, 784, 1093, 1104, 1104, 1380, 1383, 1385, 1429, 1450, 1460, 1598, 1599, 1687, 3040, 3041, 3041], "ζ = 1/3*": [50, 66, 86, 99, 146, 150, 156, 172, 173, 183, 198, 219, 227, 240, 259, 267, 272, 286, 288, 292, 309, 782, 784, 787, 1095, 1102, 1104, 1378, 1380, 1388, 1432, 1447, 1460, 1591, 1599, 1693, 3040, 3041, 3041], "ζ = 1/2": [63, 74, 88, 105, 141, 149, 161, 172, 178, 180, 207, 216, 226, 242, 248, 266, 277, 286, 289, 295, 299, 782, 783, 787, 1097, 1100, 1104, 1378, 1380, 1388, 1434, 1445, 1461, 1588, 1599, 1695, 3040, 3041, 3041]}, "(0, 0, ζ)": {"ζ = 0": [0, 0, 0, 127, 130, 130, 163, 163, 190, 190, 211, 211, 232, 232, 257, 257, 266, 277, 290, 290, 302, 783, 783, 800, 1093, 1104, 1104, 1380, 1380, 1397, 1441, 1450, 1450, 1598, 1598, 1614, 3040, 3041, 3041], "ζ = 3/4": [95, 98, 98, 119, 151, 151, 181, 181, 193, 197, 197, 208, 227, 227, 238, 259, 267, 267, 290, 290, 324, 787, 788, 788, 1098, 1098, 1099, 1380, 1380, 1385, 1440, 1440, 1456, 1585, 1585, 1678, 3040, 3040, 3042], "ζ = 3/2": [93, 93, 98, 111, 139, 139, 153, 195, 195, 206, 219, 219, 231, 231, 238, 244, 262, 262, 290, 290, 323, 788, 788, 796, 1095, 1095, 1101, 1371, 1371, 1391, 1444, 1444, 1454, 1598, 1606, 1606, 3041, 3042, 3042]}}, "density_of_states": {"bin_width_cm-1": 200, "percent_of_modes": [25, 28, 0, 8, 0, 8, 8, 12, 3, 0, 0, 0, 0, 0, 0, 8]}, "mean_frequency_cm-1": 828, "mean_frequency_by_element_cm-1": {"Nd": 139, "H": 1664, "C": 913, "O": 483}, "debye_temperature_of_the_mean_frequency_K": 1589, "widest_gap_cm-1": 1341, "branch_groups": [{"branches": 21, "range_cm-1": [0, 328], "kinetic_energy_percent": {"O": 61, "C": 18, "Nd": 14}}, {"branches": 3, "range_cm-1": [781, 800], "kinetic_energy_percent": {"O": 75, "C": 23}}, {"branches": 3, "range_cm-1": [1092, 1104], "kinetic_energy_percent": {"H": 59, "C": 35}}, {"branches": 3, "range_cm-1": [1371, 1397], "kinetic_energy_percent": {"O": 55, "C": 40}}, {"branches": 3, "range_cm-1": [1429, 1462], "kinetic_energy_percent": {"H": 79, "O": 16}}, {"branches": 3, "range_cm-1": [1582, 1699], "kinetic_energy_percent": {"C": 65, "O": 21, "H": 14}}, {"branches": 3, "range_cm-1": [3040, 3042], "kinetic_energy_percent": {"H": 92}}], "zero_point_energy_meV_per_atom": 154.1, "vibrational_free_energy_meV_per_atom": {"50 K": 154, "100 K": 153, "200 K": 145, "298 K": 131, "600 K": 63, "1000 K": -70}, "vibrational_entropy_J_per_K_mol_atoms": {"50 K": 1.0, "100 K": 4.3, "200 K": 10.8, "298 K": 15.8, "600 K": 26.8, "1000 K": 36.8}, "isochoric_heat_capacity_J_per_K_mol_atoms": {"50 K": 2.5, "100 K": 7.2, "200 K": 11.5, "298 K": 13.5, "600 K": 18.0, "1000 K": 21.1}, "isochoric_specific_heat_at_298_K_J_per_g_K": 0.628, "mean_on_site_force_constant_N_per_m": {"Nd": 209, "H": 224, "C": 933, "O": 422}, "rms_displacement_along_one_axis_at_298_K_Å": {"Nd": 0.075, "H": 0.209, "C": 0.108, "O": 0.116}, "rms_displacement_along_one_axis_at_0_K_Å": {"Nd": 0.033, "H": 0.149, "C": 0.063, "O": 0.066}, "rms_displacement_by_axis_at_298_K_Å": {"Nd": {"c": 0.072, "perpendicular to c": 0.077}, "H": {"c": 0.12, "perpendicular to c": 0.241}, "C": {"c": 0.09, "perpendicular to c": 0.117}, "O": {"c": 0.102, "perpendicular to c": 0.122}}}, "ground_state": {"method": "r²SCAN", "program": "our DFT code", "energy_above_hull_meV_per_atom": 122, "magnetic_order_without_4f_moments": "none"}, "notes_on_the_results": {"notes": ["The optical frequencies at Γ are without the shift of the longitudinal modes, which takes none above the highest.", "The zone's boundary is listed only where a wave doubles the cell. The softest mode there has 69% of its kinetic energy on Nd and 25% on O."]}, "run_times": {"this_property": ["Our DFT code, r²SCAN single point, 19 runs (13 atoms, 128 k-points): 15 to 22 s each on 4 vCPUs (AMD EPYC), summing to 6.1 min.", "Our DFT code, r²SCAN single point, 84 runs: from 7 s (26 atoms, 64 k-points) to 33 s (52 atoms, 32 k-points) on 16 vCPUs (AMD EPYC), summing to 25 min.", "Our DFT code, r²SCAN DFPT permittivity and Born charges with their ground state (13 atoms, 112 k-points): 29 s on 16 vCPUs (AMD EPYC).", "phonopy, phonon spectrum and thermal properties from given force constants (13 atoms): 6 s on 4 vCPUs (AMD EPYC).", "phonopy, phonon density of states from given force constants (13 atoms): 4 s on 4 vCPUs (AMD EPYC).", "phonopy, phonon dispersion from given force constants (13 atoms): 2 s on 4 vCPUs (AMD EPYC).", "Together these used 7.3 vCPU-hours."]}}